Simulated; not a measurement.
{"what": "The passage of one Zr atom through monolayer 1T-SnS₂ with no defect.", "series": ["Metals through monolayer 1T-SnS₂ with no defect (the metal changes)", "Zr through openings in monolayer 1T-SnS₂ (the opening changes)", "Zr through sheets with no defect (the sheet changes)"], "method": "Plane-wave PAW DFT in our DFT code, with a smooth cutoff about 330 eV, Gaussian smearing of 0.01 eV, a dipole correction and a search for lower electronic states at each minimum and top. Structures, and every value that names no other method, are from r²SCAN+rVV10 on Γ alone, at its own lattice constant. The values of HSE06+rVV10, rev-vdW-DF2, RPBE are single points at those structures, and not their own minima or saddles. HSE06's rVV10 has our DFT code's own fitted damping. RPBE has no dispersion. Each value under energies includes the change that r²SCAN+rVV10 gave on a Γ-centred 3×3 k-mesh. The periodic cell is neutral, with one guest, and the sheet free-standing, with no substrate, metal film or field. Energies are static, with no zero-point or thermal terms, and with collinear spin and no spin–orbit coupling.", "search": "The learned potential PET-MAD-S 1.6 proposed the structures: it dropped the atom on up to ten spots of each face (or of one, where they're alike) and put it at 16 random places in the sheet, all within 2.4 Å of the cell's middle, and relaxed 8 ways through, of which 3 had their minima relaxed in DFT. The minima and tops given here were then relaxed in r²SCAN+rVV10, with every atom free and the cell fixed, the tops by a climbing elastic band. The atom was also dropped on any of the usual sites that those lacked in r²SCAN+rVV10 itself. The path is the lowest over all those hops, which may be joined through copies by symmetry. Hops that looked far lower than the highest weren't climbed. No path was tried on which the atom stays behind in place of one of the sheet's, so a lower route may exist.", "lab_check": "The barriers are unchecked, as we found no measured one for a metal's passage through a known opening. Against related measurements, mostly on supported sheets or bulk crystals, r²SCAN+rVV10 missed two of our marks. Taking a top under the free atom's energy plus 0.3 eV as passable, it gave 4 of 5 reported outcomes (3 of them inferred with DFT's help), but not the only one that was blocked, Au at bilayer silica. For K on graphene it gave a binding 46% (0.46 eV) stronger, and a height just over 7% lower, than those on graphite, against marks of 25% and 7%. It met our marks on 6 bond lengths in graphene's holes (1.2% off on average; 4 are EXAFS fits of N-doped carbon powders) and on adatoms' sites and magnetism (5 of 6 right, but not Co's site).", "known_errors": "The search can miss a lower path or minimum. A second one, with other random starts and twice the effort, moved 5 of 58 random cases' barriers by over 0.1 eV: one down by 0.4 eV (53%), and four up by 8 to 14%. Another learned potential led DFT to a barrier over 0.1 eV lower in 2 of 27 (by 4 to 5%), and to such a deeper minimum in 1 of 28 (by 7% of its binding). Cells about twice as large moved 10 barriers by 0.05 eV on average (1.5% of their mean, but 45% of the smallest), and their binding energies by up to 7%, though the cases that depend most on the k-mesh weren't among them. In 4 cases VASP, on the same structures, differed by up to 0.02 eV in the barrier (at most 8%) and up to 0.13 eV in the binding energy (29% of that one).", "definitions": "A minimum counts if the guest has pulled none of the sheet's atoms from its place, or else only where no other was found. A landing is the lowest such one that an atom dropped from that side relaxed into, which can lie within the sheet, or at which the proposed paths stopped at over 2.0 Å from the middle on that side, if the way from there has the same top. A barrier is the path's top over that landing, so it leaves out the energy to get away again afterwards. The binding energy is the free atom's and the empty sheet's, less that of the deepest minimum that counts, which needn't lie on the path. A height is over the sheet's middle plane, as that lies about the atom. The solid metal is hcp Zr. An atom is out of its place if it has lost over half of its bonds or, except at a landing, if the guest has taken its site. Such exchanges weren't searched for, and can lie much deeper.", "doubts": ["Some of these results are doubtful; see the notes after them."], "empty_sheet": {"cell": "Sn16S32", "unstrained_lattice_constant_A": 3.655, "faces_are_alike": true, "widest_straight_channel_radius_to_the_nuclei_A": 1.21, "cell_moment_muB": {"r²SCAN+rVV10": 0.0, "HSE06+rVV10": 0.0, "rev-vdW-DF2": 0.0, "RPBE": 0.0}, "highest_filled_and_lowest_empty_level_from_the_upper_vacuum_eV": {"r²SCAN+rVV10": [-7.16, -5.14], "HSE06+rVV10": [-7.49, -4.97]}}, "free_atom_moment_muB": {"r²SCAN+rVV10": 4.0, "HSE06+rVV10": 4.0, "rev-vdW-DF2": 2.0, "RPBE": 2.0}, "outcome": "A trap lies on the path, out of which the atom has to climb about 3.1 eV in r²SCAN+rVV10, more than the barrier from above. In r²SCAN+rVV10 the cell's moment is 2 μB at the upper landing and 0 at the top, so the barrier assumes that the spin changes freely on the way.", "energies": {"barrier_from_above_eV": {"r²SCAN+rVV10": 1.54, "HSE06+rVV10": 1.14, "rev-vdW-DF2": 1.42, "RPBE": 1.54}, "binding_energy_eV": {"r²SCAN+rVV10": 6.13, "HSE06+rVV10": 6.16, "rev-vdW-DF2": 6.94, "RPBE": 5.97}, "top_over_the_free_atom_eV": {"r²SCAN+rVV10": -4.59, "HSE06+rVV10": -5.02, "rev-vdW-DF2": -5.52, "RPBE": -4.43}, "deepest_minimum_over_the_solid_metal_eV": {"r²SCAN+rVV10": -0.17}, "top_over_the_solid_metal_eV": {"r²SCAN+rVV10": 1.37}}, "landing_from_above": {"nearest_neighbours_A": {"S": [2.39, 2.39, 2.39], "Sn": [2.79]}, "guest_hirshfeld_moment_muB": 0.09, "guest_bader_charge_e": 1.84, "sheet_bonds_opened": ["S–Sn from 2.57 to 3.33 Å", "S–Sn from 2.57 to 3.33 Å", "S–Sn from 2.57 to 3.33 Å"], "largest_move_of_a_sheet_atom_A": 0.63, "cell_moment_muB": {"r²SCAN+rVV10": 2.0, "HSE06+rVV10": 2.0, "rev-vdW-DF2": 2.0, "RPBE": 2.0}, "about_the_moments": "On the finer k-mesh r²SCAN+rVV10 gives the cell 0.2 μB, so these moments, and the splitting of any levels, come partly from the coarser one.", "highest_filled_and_lowest_empty_level_from_the_upper_vacuum_eV": {"r²SCAN+rVV10": [-4.89, -4.78], "HSE06+rVV10": [-4.92, -4.63]}}, "top_of_the_path": {"height_A": 1.15, "nearest_neighbours_A": {"S": [2.43, 2.44, 2.46, 2.58], "Sn": [2.82, 2.85, 3.01]}, "guest_hirshfeld_moment_muB": 0.0, "guest_bader_charge_e": 1.89, "sheet_bonds_opened": ["S–Sn from 2.57 to 3.25 Å", "S–Sn from 2.57 to 3.29 Å", "S–Sn from 2.57 to 3.14 Å", "S–Sn from 2.57 to 3.57 Å", "S–Sn from 2.57 to 3.77 Å"], "largest_move_of_a_sheet_atom_A": 1.87, "cell_moment_muB": {"r²SCAN+rVV10": 0.0, "HSE06+rVV10": 0.0, "rev-vdW-DF2": 0.0, "RPBE": 0.0}, "highest_filled_and_lowest_empty_level_from_the_upper_vacuum_eV": {"r²SCAN+rVV10": [-6.1, -5.09], "HSE06+rVV10": [-6.3, -4.93]}, "energy_of_bending_the_sheet_alone_eV": 6.73}, "lower_minimum_with_an_atom_of_the_sheet_out_of_its_place": {"under_the_deepest_that_counts_eV": 2.3, "height_A": -0.4, "from_the_axis_A": 3.15, "nearest_neighbours_A": {"S": [2.45, 2.47, 2.47, 2.69, 2.74, 2.74]}, "sheet_bonds_opened": ["S–Sn from 2.57 to 5.07 Å", "S–Sn from 2.57 to 5.08 Å", "S–Sn from 2.57 to 5.07 Å"]}, "path": {"about": "From above to below, in r²SCAN+rVV10, without the finer mesh. Energies count from the landing from above, and the images' include the smearing's entropy.", "steps": [{"minimum_eV": 0.0, "nearest_neighbours_A": {"S": [2.39, 2.39, 2.39], "Sn": [2.79]}}, {"hop": "climbed", "top_eV": 0.85, "images_height_A": [2.5, 2.45, 1.92, 1.88, 1.84, 1.41], "images_eV": [0.0, 0.2, 0.85, 0.48, 0.19, 0.16], "images_cell_moment_muB": [2.0, 0.0, 0.0, 0.0, 0.0, 0.0]}, {"minimum_eV": 0.16, "height_A": 1.41, "nearest_neighbours_A": {"S": [2.39, 2.49, 2.49, 2.88], "Sn": [2.79, 2.79, 3.13]}}, {"hop": "a copy of another by symmetry", "top_eV": 1.47, "images_height_A": [1.4, 1.24, 1.15, 0.97, 0.7, 0.18, 0.0, -0.14, -0.39], "images_eV": [0.16, 0.49, 1.47, 1.25, 0.68, -0.61, -1.38, -1.91, -2.28], "images_cell_moment_muB": [0.0, 0.0, 0.0, 0.0, 0.0, 0.0, 0.0, 0.0, 2.0]}, {"minimum_eV": -2.28, "height_A": -0.39, "nearest_neighbours_A": {"S": [2.47, 2.47, 2.47, 2.72, 2.72, 2.72]}}, {"hop": "climbed", "top_eV": 0.85, "images_height_A": [-0.39, -0.51, -0.67, -0.73, -0.84, -1.09, -1.73, -2.35, -2.5], "images_eV": [-2.28, -1.87, -0.91, 0.06, 0.46, 0.55, 0.85, 0.29, 0.0], "images_cell_moment_muB": [2.0, 2.0, 0.0, 0.0, 0.0, 0.0, 2.0, 2.0, 2.0]}, {"minimum_eV": 0.0, "nearest_neighbours_A": {"S": [2.39, 2.39, 2.39], "Sn": [2.79]}}], "higher_paths_tops_eV": [1.61, 2.18]}, "structures": {"about": "Cartesian positions in Å, from r²SCAN+rVV10, of the guest and of 24 of the sheet's atoms about its way.", "cell": [[14.62, 0.0, 0.0], [-7.31, 12.662, 0.0], [0.0, 0.0, 17.0]], "empty": ["Sn -0.91 1.58 0.00", "S 0.91 0.53 1.46", "S -0.91 -0.53 -1.46", "S -0.91 3.69 1.46", "S -2.74 2.64 -1.46", "Sn 2.74 -4.75 0.00", "Sn 0.91 -1.58 0.00", "S 2.74 -2.64 1.46", "S 0.91 -3.69 -1.46", "Sn 2.74 1.58 0.00", "S 4.57 0.53 1.46", "S 2.74 -0.53 -1.46", "Sn 0.91 4.75 0.00", "S 2.74 3.69 1.46", "S 0.91 2.64 -1.46", "Sn 4.57 -1.58 0.00", "S 4.57 -3.69 -1.46", "S 6.40 -0.53 -1.46", "S 4.57 2.64 -1.46", "S -2.74 0.53 1.46", "Sn -0.91 -4.75 0.00", "Sn -2.74 -1.58 0.00", "S -0.91 -2.64 1.46", "S -2.74 -3.69 -1.46"], "landing_from_above": ["Zr 0.91 -1.58 2.16", "Sn -0.98 1.64 0.00", "S 0.91 0.77 1.73", "S -1.03 -0.46 -1.59", "S -0.95 3.71 1.49", "S -2.75 2.67 -1.49", "Sn 2.76 -4.83 0.00", "Sn 0.91 -1.58 -0.63", "S 2.95 -2.76 1.73", "S 0.91 -3.82 -1.59", "Sn 2.80 1.64 0.00", "S 4.58 0.53 1.47", "S 2.85 -0.46 -1.59", "Sn 0.91 4.76 0.05", "S 2.78 3.71 1.49", "S 0.91 2.62 -1.41", "Sn 4.65 -1.56 0.00", "S 4.55 -3.68 -1.42", "S 6.42 -0.54 -1.49", "S 4.57 2.67 -1.49", "S -2.75 0.53 1.47", "Sn -0.93 -4.83 0.00", "Sn -2.82 -1.56 0.00", "S -1.12 -2.76 1.73", "S -2.72 -3.68 -1.41"], "top_of_the_path": ["Zr 2.64 -0.54 1.51", "Sn -0.92 1.66 -0.06", "S 0.68 0.85 1.91", "S -0.92 -0.49 -1.57", "S -1.01 3.79 1.36", "S -2.82 2.61 -1.58", "Sn 2.72 -4.82 -0.07", "Sn 0.64 -1.71 -0.09", "S 3.11 -2.95 1.69", "S 0.92 -3.73 -1.53", "Sn 3.11 2.26 1.71", "S 5.16 -0.11 1.89", "S 3.03 -0.21 -0.87", "Sn 0.84 4.73 -0.18", "S 2.51 4.52 1.84", "S 0.93 2.58 -1.36", "Sn 4.85 -1.77 -0.12", "S 4.48 -3.69 -1.66", "S 6.42 -0.44 -1.50", "S 4.23 2.52 -0.73", "S -2.74 0.50 1.32", "Sn -0.96 -4.78 -0.12", "Sn -2.80 -1.59 -0.18", "S -1.13 -2.73 1.39", "S -2.72 -3.71 -1.66"]}, "notes_on_the_results": {"doubts": ["The finer k-mesh moved r²SCAN+rVV10's binding energy from 6.59 to 6.13 eV, so it probably depends on the cell's size too. On that mesh the guest leaves a band partly filled, which at this coverage costs an energy that a lone atom wouldn't pay."]}, "run_times": ["relaxation with r²SCAN+rVV10 in our DFT code (3 atoms): 7 s on 8 vCPUs (AMD EPYC).", "starting structures, relaxed by the learned potential PET-MAD-S 1.6 (48 atoms): 23 s on 4 vCPUs (AMD EPYC).", "r²SCAN+rVV10 relaxations in our DFT code, with searches for lower electronic states, 23 runs (48 to 49 atoms): 19 to 1,140 s each on 16 vCPUs (AMD EPYC, Intel Xeon).", "a search for resting places and paths, by the learned potential PET-MAD-S 1.6 (49 atoms): 1,102 s on 8 vCPUs (AMD EPYC).", "r²SCAN+rVV10 climbing elastic band in our DFT code, with a search for lower electronic states at its top, 16 runs (49 atoms): 166 to 3,866 s each on 16 vCPUs (AMD EPYC, Intel Xeon).", "single points in our DFT code, with searches for lower electronic states, by r²SCAN+rVV10, rev-vdW-DF2, RPBE, 5 runs (1 to 49 atoms): 71 to 353 s each on 16 vCPUs (AMD EPYC, Intel Xeon).", "HSE06+rVV10 single point in our DFT code, started from r²SCAN+rVV10's, with searches for lower electronic states, 3 runs (49 atoms): 18 to 30 s each on one H100.", "single points in our DFT code, with searches for lower electronic states, by r²SCAN+rVV10 (48 atoms): 264 s on 16 vCPUs (AMD EPYC).", "HSE06+rVV10 single point in our DFT code, started from r²SCAN+rVV10's, with searches for lower electronic states, 2 runs (1 to 48 atoms): 22 to 24 s each on one H200.", "r²SCAN+rVV10 single points of the free atom in our DFT code, from 2 starts of its spin, with searches for lower electronic states (1 atoms): 160 s on 8 vCPUs (Intel Xeon).", "rev-vdW-DF2 single points of the free atom in our DFT code, from 2 starts of its spin, with searches for lower electronic states (1 atoms): 64 s on 8 vCPUs (AMD EPYC).", "RPBE single points of the free atom in our DFT code, from 2 starts of its spin, with searches for lower electronic states (1 atoms): 135 s on 8 vCPUs (Intel Xeon).", "HSE06+rVV10 single points of the free atom in our DFT code, from 2 starts of its spin, with searches for lower electronic states (1 atoms): 110 s on 8 vCPUs (AMD EPYC).", "r²SCAN+rVV10 relaxation of the solid metal in our DFT code (2 atoms): 32 s on 8 vCPUs (Intel Xeon)."]}